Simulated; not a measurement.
{"formula": "DyBi2O4I", "space_group": "P4/mmm", "property": "point defect", "of": {"defect": "Dy on Bi's site"}, "method": {"name": "HSE06 supercell at one k-point, with the atoms held where r²SCAN left them after a search in PBEsol, and corrected for its size, with the 4f electrons of Dy held in the core, as many as Dy³⁺ has", "program": "VASP 6.6.1, with our DFT code for the band gap and the permittivities, and pydefect 0.10.1 for the correction", "known_error": "This sort of defect wasn't checked systematically, but donors' levels deeper than 0.1 eV were 0.3 eV from measured ones on average, and anion vacancies' 0.5 eV; any level at which the 4f shell of Dy gains or loses an electron is missing, and so is any charge that needs one."}, "notes": ["Charges from +2 to −2 were calculated, in a supercell of 64 atoms whose images lie 11.1 Å apart. There, at one mean-value k-point, away from Γ, VASP relaxed 13 defect structures with PBEsol, and then, with r²SCAN, the best at each charge that the defect held. A relaxation stops, often at its first step in the second functional, once it is predicted to gain under 4 meV more in the first or 8 meV in the second, and that gain is counted. One that runs out of steps may have up to 50 meV left. The size correction (after Kumagai and Oba) uses a static permittivity of 18 to 29 by axis.", "An electron that might trap itself beside it wasn't sought. Only the nearest neighbours are listed, so longer bonds may be left out.", "The remaining notes are on the crystal's structure and ground state.", "Dy is calculated as trivalent, with its 4f electrons held in the core, so their moment and levels are left out. Its PAW file is pslibrary's, regenerated with an added f projector that was set by agreement with VASP.", "The gap in r²SCAN is typically 20 to 30% too narrow, by our tests.", "With spin–orbit coupling a gap in r²SCAN is usually too narrow, so it needn't be nearer the real one than the gap without.", "The ground state's values with spin–orbit coupling are our DFT code's without it, plus the changes that VASP finds in r²SCAN, since our DFT code can't add it with our PAW files that hold 4f electrons in the core."], "caution": "The crystal's structure or ground state is in some doubt; see the notes after the results.", "values": {"host_band_gap_eV": 2.17, "stable_charges": [0], "transition_levels": []}, "structure": {"cell": {"a": 3.907, "c": 9.677}, "sites": [["Dy", "1a", 0, 0, 0], ["Bi", "2h", 0.5, 0.5, 0.2543], ["O", "4i", 0, 0.5, 0.1414], ["I", "1b", 0, 0, 0.5]], "relaxed_in": "r²SCAN", "starting_structure": "a measured one from the Crystallography Open Database"}, "ground_state": {"method": "r²SCAN", "program": "our DFT code", "energy_above_hull_meV_per_atom": 0, "magnetic_order_without_4f_moments": "none"}, "notes_on_the_results": {"notes": ["VASP then ran HSE06 on one of the defect's structures and on the perfect cell, with the atoms held. Those are the states that were stable in r²SCAN or might become so, and the hybrid hasn't tested any other charge. The valence-band top is the perfect cell's highest level, moved by r²SCAN's step from its k-point to the true top, and the gap of 2.2 eV is HSE06's by our DFT code. These values leave out spin–orbit coupling, which narrows the ground state's gap by 0.36 eV. The 4f electrons of Dy are held in the core, so any band edge, level or trapping that they would bring is left out.", "The defect is neutral at every Fermi level, with no level found in the gap. No positive state was found to be stable in the gap. No negative state was found to be stable in the gap.", "Counting from the valence-band top, the study from r²SCAN's energies, in the same gap, has no level in the gap.", "At a charge of 0, it has 4 O at 2.22 Å, where Bi had 4 O at 2.24 Å.", "The remaining notes are on the crystal's structure and ground state.", "The ground state's band edges weren't searched for again with spin–orbit coupling, so its gap with that may be too wide."]}, "run_times": {"this_property": ["Our DFT code, r²SCAN single point, 2 runs (8 atoms): 6 s (64 k-points) and 8 s (256 k-points) on 4 vCPUs (AMD EPYC).", "Our DFT code, HSE06 single point with band energies (8 atoms, 64 k-points, bands at 1 k-point): 21 s on 16 vCPUs (AMD EPYC).", "Our DFT code, r²SCAN single point with band energies (8 atoms, 128 k-points, bands at 4 k-points): 7 s on 4 vCPUs (AMD EPYC).", "Our DFT code, r²SCAN DFPT Γ-point phonons, permittivity and Born charges with their ground state (8 atoms, 100 k-points, 400-point k-mesh for the field's response in a reduced basis, 864-point k-mesh for the sum of the electric susceptibility): 1.9 min on 16 vCPUs (AMD EPYC).", "pydefect, finite-size charge corrections, 16 runs: 2 to 4 s each on 4 vCPUs, summing to 38 s.", "Its runs, timed or not, include those on the perfect crystal, and the semilocal search for the defect's structures."]}}